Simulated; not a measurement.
{"formula": "CuMnCl4", "space_group": "P2/m", "property": "magnetocrystalline anisotropy and orbital moments", "method": {"name": "r²SCAN with spin–orbit coupling, by second variation with a local stand-in for r²SCAN's exchange–correlation kernel in the spins' response", "program": "dft", "known_error": "On 20 ferromagnetic metals in our tests, given their measured structures and orders, it had the measured easy direction for 15 and the anisotropy constant within a factor of two for 10, but another order can reverse its sign."}, "notes": ["These values belong to the calculated collinear order, which may well not be the real one, and another order would have others.", "The finest k-mesh has 2,592 points, with 81 empty bands and a smearing of 0.1 eV.", "An element's sites are numbered as they come in the structure.", "The remaining notes are on the crystal's structure and ground state.", "r²SCAN binds monovalent Cu in halides too weakly against divalent Cu and the metal, by 0.3 to 0.5 eV for each Cu atom in our tests against measurement. So it makes the real CuCl, CuBr and CuI unstable, and halides with less Cu too stable.", "r²SCAN+U+rVV10 can choose the wrong magnetic order, or give one to a crystal that really has none."], "caution": "The crystal's structure or ground state is in some doubt; see the notes after the results.", "values": {"anisotropy_constant_MJ_per_m3": null}, "structure": {"cell": {"a": 6.3, "b": 3.459, "c": 6.477, "beta": 113.25}, "sites": [["Cu", "1a", 0, 0, 0], ["Mn", "1f", 0, 0.5, 0.5], ["Cl", "2m", 0.2545, 0, 0.7418], ["Cl", "2n", 0.2219, 0.5, 0.2266]], "relaxed_in": "r²SCAN+U+rVV10 (U = 1.7 eV on Mn)", "starting_structure": "a calculated one from the Open Quantum Materials Database"}, "ground_state": {"method": "r²SCAN+U+rVV10", "program": "dft", "energy_above_hull_meV_per_atom": 39, "magnetic_order": "ferrimagnetic", "kind_of_order_is_decided_in_this_method": false}, "notes_on_the_results": {"notes": ["None of the figures below is given as a value, since it is an oxide or a halide that comes out as a metal, which is often false and then spoils the anisotropy.", "Spin–orbit coupling is added to the collinear state by second variation. In r²SCAN the spin moments within atomic spheres are Cu −0.52, Mn 4.31, Cl1 0.05, Cl2 −0.11 μB. This calculation leaves out the U, so its moments and gap differ from the ground state's. The net spin moment gives μ₀M = 0.36 T. The magnetic atoms are taken to be those of Cu and Mn.", "The easiest direction comes out as b. Spins along [1 0 0.98] cost 0.0347 meV per magnetic atom more, and along [1 0 −0.96], the hardest, 0.1631. The barrier between the first two is K = 0.086 MJ/m³, to within about 0.002 from the k-points and their smearing.", "Orbital moments within atomic spheres, in second variation, with the spins along b and then along [1 0 0.98], and positive where parallel to the atom's spin: Cu 0.025 and 0.026 μB.", "In the calculated order, spins are parallel out to 3.46 Å, and opposed in all of the Cu–Mn pairs at 3.67 Å. The real crystal's pattern can be another.", "The remaining notes are on the crystal's structure and ground state.", "The magnetic order is undecided, since the lowest states are too close to rank with confidence.", "The crystal comes out as a metal with its U, which suits insulators: a U favours moments, and an order of charges or orbitals that would open a gap can be missed."]}, "run_times": {"this_property": ["r²SCAN single point with force-theorem magnetic anisotropy, 2 runs (6 atoms, 324 k-points, spin-polarised): 54 s and 2.6 min (2,592-point k-mesh for the non-self-consistent bands) on 16 vCPUs (Intel Xeon).", "pymatgen, Ewald sums of magnetic dipoles: 1 s on 4 vCPUs (AMD EPYC).", "Together these used 56 vCPU-minutes."]}}